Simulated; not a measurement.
{"formula": "Cr2VS4", "space_group": "Cm", "property": "altermagnetism and spin splitting", "method": {"name": "r²SCAN", "program": "dft", "known_error": "Its classing of a given order agreed with a second analysis for all 137 antiferromagnets in our tests, so it is as sure as the calculated order and structure."}, "notes": ["These values belong to the calculated collinear order, which may well not be the real one, and another order would have others.", "The remaining notes are on the crystal's structure and ground state.", "r²SCAN can choose the wrong magnetic order, or give one to a crystal that really has none."], "caution": "The crystal's structure or ground state is in some doubt; see the notes after the results.", "structure": {"cell": {"a": 12.637, "b": 3.417, "c": 6.069, "beta": 117.85}, "sites": [["Cr", "2a", 0, 0, 0], ["Cr", "2a", 0.2648, 0, 0.2825], ["V", "2a", 0.5204, 0, 0.5614], ["S", "2a", 0.1377, 0, 0.8425], ["S", "2a", 0.3807, 0, 0.7339], ["S", "2a", 0.6302, 0, 0.3092], ["S", "2a", 0.8897, 0, 0.2449]], "relaxed_in": "r²SCAN", "starting_structure": "a calculated one from the Materials Project"}, "values": {"is_altermagnet": false, "largest_spin_moment_within_a_sphere_μB": 2.68}, "ground_state": {"method": "r²SCAN", "program": "dft", "energy_above_hull_meV_per_atom": 45, "magnetic_order": "antiferromagnetic"}, "notes_on_the_results": {"notes": ["In the calculated order, spins are opposed in all of the Cr2–V pairs at 2.86 Å and in all of the Cr1–Cr2 pairs at 2.96 Å. An element's sites are numbered as they come in the structure. The real crystal's pattern can be another.", "It isn't an altermagnet, since a translation takes one spin's atoms to the other's, which makes the two spins' bands the same at every k-point. None of the orders that were searched is one.", "The remaining notes are on the crystal's structure and ground state.", "The crystal lies 45 meV per atom above another structure of this formula, one from the Materials Project in space group C2/m.", "In its magnetic order, a distortion strains the crystal by up to 0.4% and shifts atoms by up to 0.07 Å, which is averaged out in the structure that is given.", "Without a U, the gap in r²SCAN of a compound with moments on an open d shell can be several times too narrow."]}}